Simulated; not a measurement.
{"formula": "CsSn2(AsO4)3", "space_group": "R-3c", "property": "orbital make-up of the electronic states", "method": {"name": "r²SCAN, with Löwdin's projections of the states", "program": "our DFT code", "known_error": "In our tests on 61 crystals, our DFT code and VASP agreed within 0.05 eV on a centre and 1 point on a share nine times in ten, but another choice of orbitals often changes a share by 10 to 60% of itself, and typically moves a centre by 0.1 eV, or by 0.3 for an early metal's d and 0.7 for a metal's p."}, "notes": ["Our DFT code projects the states on free atoms' orbitals, made orthogonal by Löwdin's method, and our own script averages over energy, so counts and shares are approximate.", "A shell's centre is the mean energy of the middle 80% of its filled states, over all its element's atoms, and its marks are the means around their 10% and 90% points. Its count includes its share of the bonds, so a formally empty shell has one too.", "What a shell has below the lowest energy that is counted, as in the 2s bands of N, O and F, is left out, so its count can be short.", "Energies are from the valence-band top, and states are counted down to −12 eV, or −17 for Cs 5p, Sn 5s and As 4s. A shell may have gaps between its marks, so its centre is a mean and needn't be a level. Weight in a distant band can pull a mark far out, and the centre too.", "The shares of the highest filled and the lowest empty state are means over any states that are degenerate with them. Those within 0.3 eV can differ, since a flatter band nearby can outweigh that state.", "The rest of the states lies in shells that aren't named, such as most elements' outer s, or in no orbital, as between the atoms. Most metals' empty p shells aren't projected on, so their neighbours' counts and shares take in part of that weight.", "The empty d shell of Cs isn't projected on, so the other atoms' shares take in part of that weight.", "These states are calculated without spin–orbit coupling, which would split Cs 5p and Sn 5p.", "The remaining notes are on the crystal's structure and ground state.", "The gap in r²SCAN is typically 20 to 30% too narrow, by our tests."], "values": {"filled_shells": {"Cs 5p": {"electrons_per_atom": 6.0, "centre_eV": -5.0, "lower_mark_eV": -5.4, "upper_mark_eV": -3.4}, "Sn 5s": {"electrons_per_atom": 0.6, "centre_eV": -7.34, "lower_mark_eV": -9.6, "upper_mark_eV": -3.3}, "Sn 5p": {"electrons_per_atom": 0.9, "centre_eV": -4.7, "lower_mark_eV": -8.1, "upper_mark_eV": -1.7}, "As 4s": {"electrons_per_atom": 0.5, "centre_eV": -8.44, "lower_mark_eV": -9.6, "upper_mark_eV": -5.8}, "As 4p": {"electrons_per_atom": 1.2, "centre_eV": -4.44, "lower_mark_eV": -6.2, "upper_mark_eV": -2.0}, "O 2p": {"electrons_per_atom": 5.0, "centre_eV": -2.01, "lower_mark_eV": -6.1, "upper_mark_eV": -0.3}}, "shares_within_0.3_eV_of_the_valence_band_top_percent": {"O 2p": 98, "the rest": 2}, "shares_within_0.3_eV_of_the_conduction_band_bottom_percent": {"Sn 5s": 30, "As 4s": 19, "O 2p": 18, "Sn 5p": 1, "the rest": 31}, "shares_of_the_highest_filled_state_percent": {"O 2p": 98, "the rest": 1}, "shares_of_the_lowest_empty_state_percent": {"Sn 5s": 31, "As 4s": 19, "O 2p": 16, "the rest": 34}}, "structure": {"cell": {"a": 8.7, "c": 25.483}, "sites": [["Cs", "6b", 0, 0, 0], ["Sn", "12c", 0, 0, 0.153], ["As", "18e", 0.2766, 0, 0.25], ["O", "36f", 0.0355, 0.1967, 0.8974], ["O", "36f", 0.0856, 0.2199, 0.1991]], "relaxed_in": "r²SCAN", "starting_structure": "a calculated one from the Materials Cloud three-dimensional crystals database, as copied in the data set Massive Atomic Diversity"}, "ground_state": {"method": "r²SCAN", "program": "our DFT code", "energy_above_hull_meV_per_atom": 0, "magnetic_order": "none"}, "notes_on_the_results": {"notes": ["The highest energy at which Cs 5p holds most of the states is −4.98 eV, with no empty range between that and the next filled states."]}, "run_times": {"this_property": ["Our DFT code, r²SCAN single point with density of states (36 atoms, 4×4×4 k-mesh, 8×8×8 k-mesh for the density of states): 64 s on 16 vCPUs (AMD EPYC)."]}}